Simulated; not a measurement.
{"guest": "In", "face": "ε-TaN(10-11)", "about": "In in place of N, from the face inwards. That bears on whether it gathers at the face of a growing film of TaN, or is buried in it. The face was cut from the crystal with a = 5.21, c = 2.91 Å, with N outermost.", "method": "Plane-wave PAW DFT in VASP 6.6.1, with its usual datasets at 450 eV. rev-vdW-DF2 made the structures, from the proposals of the learned potential PET-MAD. RPBE, BEEF-vdW and r²SCAN+rVV10 are single points on those, with all lengths scaled to each one's own lattice. The face is an ideal one, in a small cell with no other defect, and energies are electronic unless they say otherwise. The slab is Ta45N45, 11.6 Å thick with its lowest 33 atoms held, in a cell of 0.84 nm² by 25.2 Å. Its k-mesh is 2×2 shifted for structures and 4×4 shifted for energies, which are extrapolated from a Gaussian smearing of 0.2 eV, and have a dipole correction. The slab's runs have no spin, and each state was tested for a magnet from one start in rev-vdW-DF2. Against rev-vdW-DF2's, lengths are +0.8% in RPBE, +0.4% in BEEF-vdW, -0.2% in r²SCAN+rVV10. The guest is counted from InH3 less 3/2 H2, in the gas, and the atom that it replaces from NH3 less 3/2 H2, in the gas, which needn't be in equilibrium with this compound.", "search": "One N atom was replaced in each of 4 of its planes. At each site, PET-MAD relaxed 32 starts up to 1.5 Å off the site, and DFT the lowest one or two that stayed within 2.4 Å of it and left the other atoms on theirs. Any structure in which whole planes of the film had slid was set aside, even if lower, since these values are for the unfaulted film. The guest may be lower between the atoms, on top of the face, or where a neighbour has filled the site, none of which is sought here, and nor is any barrier.", "known_errors": ["Our check against measurements, mostly quoted ones, had only lone atoms in pure metals, with no halogen and only two on a lattice site. It added the interstitials' zero-point energies. For the deepest H's energy against the enthalpy of solution in the bulk, in 14 cases (H), rev-vdW-DF2 was off by a mean 0.11 eV (24% of their mean size), and by 21% in the changes between them, which met our mark. The first figure is 42% in RPBE, 52% in BEEF-vdW and 23% in r²SCAN+rVV10. For the face's state against the deepest, beside the enthalpy of segregation, in 15 cases (C, S, Si and H), rev-vdW-DF2 was off by a mean 0.29 eV (23% of their mean size), and by 56% in the changes between them, which missed our mark. The first figure is 25% in RPBE, 25% in BEEF-vdW and 30% in r²SCAN+rVV10. Those on a lattice site were off by 0.70 eV (50%) and 0.75 eV (79%), against measurements that we had marked beforehand as weak.", "In random samples, the differences between a case's states and tops moved by a mean 0.01 eV (1% of their mean size) and at most 0.10 eV, in 174 cases, with two more k-points each way in rev-vdW-DF2. Lone atoms' formation energies then moved by a mean 0.01 eV (1% of their mean size) and at most 0.14 eV, in 171 cases. The Bader charges' grid wasn't tested.", "Our DFT code, a second code with its own datasets, differed on the energies between states and tops by a mean 0.02 eV (1% of their mean size) and at most 0.14 eV, in 122 cases, and in r²SCAN+rVV10 by a mean 0.02 eV (1% of their mean size) and at most 0.15 eV, in 122 cases. It didn't repeat the formation energies.", "On lattice sites, a larger slab moved those differences in rev-vdW-DF2 by a mean 0.11 eV (13% of their mean size) and at most 0.53 eV, in 18 cases, and the formation energies by a mean 0.09 eV (5% of their mean size) and at most 0.59 eV, in 20 cases.", "Between the atoms, a larger slab moved those differences in rev-vdW-DF2 by a mean 0.08 eV (4% of their mean size) and at most 0.37 eV, in 9 cases, and the formation energies by a mean 0.05 eV (4% of their mean size) and at most 0.20 eV, in 9 cases.", "With three times the starts, on the same potential, 1 of 119 states and 1 of 15 tops were new or over 0.05 eV lower."], "sites": [{"site_under_the_outermost_atoms_Å": 0.0, "the_guest_lies": "beside or over the vacancy, rather than in it", "formation_energy_eV": {"rev-vdW-DF2": -0.3, "RPBE": -0.25, "BEEF-vdW": -0.34, "r²SCAN+rVV10": -0.17, "range": "0.17 eV, 64% of their mean size", "signs": "agree"}, "energy_over_that_at_4.8_Å_eV": {"rev-vdW-DF2": -8.96, "RPBE": -8.66, "BEEF-vdW": -8.99, "r²SCAN+rVV10": -9.32, "range": "0.66 eV, 7% of their mean size", "signs": "agree"}, "in_rev-vdW-DF2": {"move_off_the_site_Å": 1.93, "height_over_the_clean_face's_outermost_atoms_Å": 1.31, "nearest_neighbours_Å": {"N": [2.54], "Ta": [3.0, 3.11]}, "bader_charge_e": 0.01, "largest_move_of_a_film_atom_Å": 0.11, "it_and_its_neighbours_Å": "In 0.00 0.00 1.31; N -0.70 1.09 -0.88; Ta 1.88 -0.77 -0.90; Ta -1.43 -0.85 -1.31"}}, {"site_under_the_outermost_atoms_Å": 0.8, "the_guest_lies": "beside or over the vacancy, rather than in it", "formation_energy_eV": {"rev-vdW-DF2": -0.55, "RPBE": -0.6, "BEEF-vdW": -0.63, "r²SCAN+rVV10": -0.47, "range": "0.16 eV, 28% of their mean size", "signs": "agree"}, "energy_over_that_at_4.8_Å_eV": {"rev-vdW-DF2": -9.2, "RPBE": -9.01, "BEEF-vdW": -9.28, "r²SCAN+rVV10": -9.62, "range": "0.61 eV, 7% of their mean size", "signs": "agree"}, "in_rev-vdW-DF2": {"move_off_the_site_Å": 1.94, "height_over_the_clean_face's_outermost_atoms_Å": 1.05, "nearest_neighbours_Å": {"N": [2.42], "Ta": [2.87, 3.0, 3.04]}, "bader_charge_e": 0.01, "largest_move_of_a_film_atom_Å": 0.14, "it_and_its_neighbours_Å": "In 0.00 0.00 1.05; N 0.62 -2.10 0.00; Ta 1.53 1.88 -0.50; Ta -0.94 -1.59 -1.31; Ta -1.88 1.38 -0.89"}}, {"site_under_the_outermost_atoms_Å": 2.4, "the_guest_lies": "in the site", "formation_energy_eV": {"rev-vdW-DF2": 7.63, "RPBE": 7.51, "BEEF-vdW": 7.67, "r²SCAN+rVV10": 8.07, "range": "0.56 eV, 7% of their mean size", "signs": "agree"}, "energy_over_that_at_4.8_Å_eV": {"rev-vdW-DF2": -1.02, "RPBE": -0.9, "BEEF-vdW": -0.98, "r²SCAN+rVV10": -1.08, "range": "0.18 eV, 18% of their mean size", "signs": "agree"}, "in_rev-vdW-DF2": {"move_off_the_site_Å": 0.45, "height_over_the_clean_face's_outermost_atoms_Å": -2.03, "nearest_neighbours_Å": {"N": [2.36, 2.85], "Ta": [2.45, 2.5, 2.52, 2.58, 2.61, 2.83]}, "bader_charge_e": -0.36, "largest_move_of_a_film_atom_Å": 0.74, "it_and_its_neighbours_Å": "In 0.00 0.00 -2.03; N 0.57 0.70 0.15; Ta 1.78 0.56 -3.63; Ta 0.58 -1.35 0.00; Ta -1.29 1.90 -1.01; Ta -0.43 -2.43 -2.79; Ta -1.97 0.30 -3.70; Ta 2.10 1.54 -0.92; N -1.24 2.28 -3.22"}}, {"site_under_the_outermost_atoms_Å": 4.8, "the_guest_lies": "in the site", "formation_energy_eV": {"rev-vdW-DF2": 8.65, "RPBE": 8.41, "BEEF-vdW": 8.65, "r²SCAN+rVV10": 9.15, "range": "0.74 eV, 8% of their mean size", "signs": "agree"}, "in_rev-vdW-DF2": {"move_off_the_site_Å": 0.51, "height_over_the_clean_face's_outermost_atoms_Å": -4.66, "nearest_neighbours_Å": {"Ta": [2.39, 2.51, 2.52, 2.61, 2.64, 3.0], "N": [2.72, 2.79, 2.87]}, "bader_charge_e": -0.6, "largest_move_of_a_film_atom_Å": 0.68, "it_and_its_neighbours_Å": "In 0.00 0.00 -4.66; Ta 1.71 0.53 -6.25; Ta -1.44 1.68 -3.48; Ta 0.20 -1.28 -2.50; Ta -0.66 -2.46 -5.25; Ta -2.16 0.27 -6.16; N 0.31 1.04 -2.16; N 1.22 -2.46 -4.15; N -1.44 2.25 -5.70; Ta 2.00 1.67 -3.19"}}], "doubts": ["Some of these results are doubtful; see the notes after them."], "notes_on_the_results": {"doubts": ["The state at 0.0 Å isn't the lowest that was found. A structure with the guest over 2.4 Å from the site lies 0.22 eV lower, in rev-vdW-DF2 on the structures' mesh, and such structures weren't sought for themselves.", "The state at 2.4 Å isn't the lowest that was found. A structure with one of the film's atoms moved by over 1.5 Å lies 5.36 eV lower, in rev-vdW-DF2 on the structures' mesh, and such structures weren't sought for themselves.", "The state at 4.8 Å isn't the lowest that was found. A structure with one of the film's atoms moved by over 1.5 Å lies 1.57 eV lower, in rev-vdW-DF2 on the structures' mesh, and such structures weren't sought for themselves."]}, "run_times": ["rev-vdW-DF2 single points on a crystal at several volumes in VASP (6 atoms): 472 s on 16 vCPUs (AMD EPYC).", "RPBE single points on a crystal at several volumes in VASP (6 atoms): 100 s on 16 vCPUs (AMD EPYC).", "BEEF-vdW single points on a crystal at several volumes in VASP (6 atoms): 478 s on 16 vCPUs (AMD EPYC).", "r²SCAN+rVV10 single points on a crystal at several volumes in VASP (6 atoms): 345 s on 16 vCPUs (Intel Xeon).", "a search with the learned potential PET-MAD, 5 runs (90 atoms): 86 to 117 s each on 16 vCPUs (AMD EPYC).", "rev-vdW-DF2 relaxation of a slab in VASP, with the learned potential PET-MAD choosing the steps, 10 runs (90 atoms): 694 to 1,966 s each on 16 vCPUs (AMD EPYC, Intel Xeon).", "rev-vdW-DF2 single point on a slab in VASP, with Bader's charges by critic2, 6 runs (90 atoms): 897 to 1,306 s each on 16 vCPUs (AMD EPYC, Intel Xeon).", "RPBE, BEEF-vdW and r²SCAN+rVV10 single points on a slab in VASP, 5 runs (90 atoms): 4,256 to 9,291 s each on 16 vCPUs (AMD EPYC, Intel Xeon).", "rev-vdW-DF2 test for spin in VASP, 5 runs (90 atoms): 1,275 to 2,597 s each on 16 vCPUs (AMD EPYC, Intel Xeon).", "rev-vdW-DF2 relaxation of a molecule, and its single points in four functionals, in VASP, 3 runs (2 to 4 atoms): 132 to 344 s each on 16 vCPUs (AMD EPYC, Intel Xeon)."]}